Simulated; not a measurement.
{"formula": "IrGa3", "space_group": "P4_2/mnm", "property": "point defect", "of": {"defect": "Ga vacancy", "site_is_one_of": [["Ga", "4c", 0, 0.5, 0], ["Ga", "8j", 0.3623, 0.3623, 0.2414]]}, "method": {"name": "r²SCAN supercell at one k-point, searched from several starting structures in PBEsol, corrected for its size, and set against HSE06's band edges", "program": "VASP 6.6.1, with our DFT code for the band edges and the permittivity, and pydefect 0.10.1 for the correction", "known_error": "This sort of defect wasn't checked systematically, but donors' levels deeper than 0.1 eV were 0.4 eV from measured ones on average, and anion vacancies' 0.6 eV; formation energies were 0.5 eV off for Schottky and Frenkel pairs, nearly all in halides, and a like calculation of neutral oxygen vacancies was 0.8 eV off."}, "notes": ["The remaining notes are on the crystal's structure and ground state.", "In an intermetallic compound, boride, carbide or silicide of a transition metal, the gap in r²SCAN can be too wide as well as too narrow.", "With spin–orbit coupling a gap in r²SCAN is usually too narrow, so it needn't be nearer the real one than the gap without."], "caution": "Some of these results are doubtful; see the notes after them.", "values": {"stable_charges": null, "transition_levels": null, "formation_energy_with_fermi_level_at_valence_band_top_eV": null, "formation_energy_with_fermi_level_in_mid_gap_eV": null}, "structure": {"cell": {"a": 6.519, "c": 6.61}, "sites": [["Ir", "4f", 0.1603, 0.1603, 0], ["Ga", "4c", 0, 0.5, 0], ["Ga", "8j", 0.3623, 0.3623, 0.2414]], "relaxed_in": "r²SCAN", "starting_structure": "a calculated one from the Materials Project"}, "ground_state": {"method": "r²SCAN", "program": "our DFT code", "energy_above_hull_meV_per_atom": 31, "magnetic_order": "none"}, "notes_on_the_results": {"notes": ["Charges from +3 to −1 were calculated, in a supercell of 64 atoms whose images lie 11.3 Å apart. There, at one mean-value k-point, away from Γ, VASP relaxed seven defect structures with PBEsol, and then, with r²SCAN, the best at each charge that the defect held. A relaxation stops, often at its first step in the second functional, once it is predicted to gain under 4 meV more in the first or 8 meV in the second, and that gain is counted. One that runs out of steps may have up to 50 meV left. The size correction (after Kumagai and Oba) uses a static permittivity of 78 to 173 by axis, from our DFT code's perturbation theory with r²SCAN. That functional gives this crystal a direct gap of only 0.19 eV, so the permittivity is a rough one, from a coarse k-mesh that avoids the points of high symmetry.", "The band edges are HSE06's, by our DFT code, 0.2 eV apart. Aligned by the mean electrostatic potential, HSE06's valence-band top lies 0.02 eV below r²SCAN's, and its conduction-band bottom 0.04 eV below r²SCAN's, whose gap is 0.19 eV with the supercell's settings. Spin–orbit coupling is left out, and may narrow that gap by up to a few tenths of an eV. Unless it is said below, a deep level stays put while those edges move, so its depth changes by that edge's shift.", "The defect's levels aren't settled, since at a charge of +3, +1 and −1 the whole cell rearranged. Started from the same rearrangement, the perfect supercell falls by 0.33 eV in PBEsol, so at the search's rough settings the crystal itself isn't stable.", "These further numbers aren't settled. States at a charge of +3, +1 and −1 aren't counted, since the whole cell rearranged. If they are counted, then by r²SCAN's own states, at +3, +1 and −1, the charge is +1 throughout the gap, the uncounted state at a charge of +3 misses being stable by 0.22 eV and the uncounted state at a charge of −1 misses being stable by 0.11 eV. A rearranged cell's energy may include the 0.33 eV that the perfect supercell gains too. The formation energy in mid-gap is then −1.19 eV, under the conditions of growth that favour the defect most.", "The remaining notes are on the crystal's structure and ground state.", "Another structure of this formula, one built by analogy with a form of IrIn₃, in space group Pnma, lies 23 meV per atom below the crystal.", "Spin–orbit coupling takes the ground state's density of states at the Fermi level from 0.00 to 0.03 per eV per atom."]}, "run_times": {"this_property": ["Our DFT code, r²SCAN single point (16 atoms, 36 k-points): 20 s on 4 vCPUs (Intel Xeon).", "Our DFT code, HSE06 single point with band energies, 3 runs (16 atoms, 54 k-points): from 97 s (bands at 3 k-points) to 2.8 min (bands at 6 k-points) on 16 vCPUs (AMD EPYC), summing to 6.1 min.", "Our DFT code, r²SCAN single point with band energies (16 atoms, 5×5×5 k-mesh, bands at 4 k-points): 15 s on 4 vCPUs (AMD EPYC).", "Our DFT code, r²SCAN DFPT permittivity and Born charges with their ground state (16 atoms, 32 k-points): 2.3 min on 16 vCPUs (AMD EPYC).", "Our DFT code, r²SCAN DFPT Γ-point phonons with their ground state (16 atoms, 32 k-points): 7.0 min on 16 vCPUs (AMD EPYC).", "pydefect, finite-size charge corrections, 10 runs: 2 to 3 s each on 4 vCPUs (AMD EPYC), summing to 22 s.", "Its runs, timed or not, include those on the perfect crystal, and any on an element, but not those behind its hull of competing phases."]}}